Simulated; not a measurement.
{"formula": "Ti3.667Nb1.333Te4", "space_group": "I4/m", "property": "random alloy", "of": {"alloy": "(Ti1-xNbx)5Te4", "x": 0.267}, "method": {"name": "r²SCAN on a special quasirandom cell of 54 atoms, at 0 K and without the entropy of mixing", "program": "The DFT code, and icet 4.0 for the arrangement", "known_error": "We have no test on such alloys, and in our tests on eight alloys of two metals, the mixing energy missed the measured or fitted one by 17 meV per atom on average, and by 48 in Cu–Au."}, "notes": ["In our tests on metals, r²SCAN made strong magnets' moments 14% too large on average, and gave moments to many that have no magnetic order, which can also shift a mixing energy.", "Without a U, r²SCAN's gap in a compound with moments on an open d shell can be several times too narrow, or missing.", "The distances are means over each shared site's 9 or 12 nearest atoms.", "Nb is spread evenly over 2 kinds of site, though real atoms may prefer one.", "The formation energy is relative to ω-Ti (lower in r²SCAN than its usual form), bcc Nb and trigonal Te."], "structure": {"cell": {"a": 10.293, "c": 3.902}, "sites": [[{"Ti": 0.733, "Nb": 0.267}, "2a", 0, 0, 0], [{"Ti": 0.733, "Nb": 0.267}, "8h", 0.3206, 0.3928, 0], ["Te", "8h", 0.0673, 0.276, 0]], "relaxed_in": "r²SCAN", "starting_structure": "one between the relaxed Ti5Te4 and Nb5Te4, both begun in the structure of Ti5Te4, which is a measured one from the Crystallography Open Database"}, "values": {"mixing_energy_meV_per_atom": -6.4, "interaction_parameter_eV_per_shared_site": -0.059, "formation_energy_eV_per_atom": -0.707, "net_spin_moment_μB_per_atom": null, "mean_sizes_of_spin_moments_in_atomic_spheres_μB": {"Ti": 0.84, "Nb": 0.31}, "density_g_per_cm3": 6.51, "volume_Å3_per_atom": 22.96, "volume_above_vegards_law_percent": -1.7, "mean_nearest_neighbour_distances_Å": {"Ti–Ti": 2.98, "Ti–Nb": 2.94, "Ti–Te": 2.85, "Nb–Nb": 2.87, "Nb–Te": 2.9}}, "ground_state": {"method": "r²SCAN", "program": "dft", "energy_above_hull_meV_per_atom": 59}, "notes_on_the_results": {"notes": ["Among measured and predicted phases the hull is of Ti4NbTe4 (I4/m) and Nb5Te4 (I4/m), and lies 65 meV per atom below the end members in this structure, from which the mixing energy is taken.", "The mixing energy takes the end members on the cell's own k-points, and would be −6.4 meV per atom with them on their usual meshes. In our tests on small cells of metals, the k-points left errors of up to 4 meV per atom in the mixing energy.", "The cell's spins were started in the antiferromagnetic order that was found for Ti5Te4. No other start was tried, so a lower state may exist, and a real alloy's spins may be disordered. The mixing energy is taken from each end member's own lowest state, which for Nb5Te4 has no moments.", "The cell's net moment of 0.01 μB per atom doesn't count as a value, since it depends on how this one arrangement shares the atoms between the two directions of spin.", "The structure is the supercell's average, in Ti5Te4's symmetry, and the atoms lie up to 0.14 Å from its sites. A learned potential took the relaxation's first steps, and DFT finished it."]}, "run_times": {"this_property": ["r²SCAN single point, 13 runs (9 atoms): from 6 s (192 k-points, light settings) to 36 s (160 k-points, spin-polarised, light settings) on 4 vCPUs (AMD EPYC), summing to 3.6 min.", "r²SCAN single point, 12 runs: from 7 s (9 atoms, 648 k-points) to 93 s (18 atoms, 324 k-points, spin-polarised) on 16 vCPUs (AMD EPYC), summing to 5.0 min.", "r²SCAN relaxation, 4 runs: from 7 s (9 atoms, 192 k-points, 5 steps) to 71 s (18 atoms, 96 k-points, spin-polarised, 8 steps) on 16 vCPUs (AMD EPYC), summing to 2.0 min.", "r²SCAN single point (18 atoms, 80 k-points, spin-polarised, light settings): 36 s on 16 vCPUs (AMD EPYC).", "r²SCAN single point with band energies (18 atoms, 324 k-points, bands at 292 k-points, spin-polarised): 1.9 min on 16 vCPUs (AMD EPYC).", "r²SCAN single point with density of states (18 atoms, 48 k-points, 384-point k-mesh for the density of states, spin-polarised): 43 s on 16 vCPUs (AMD EPYC).", "r²SCAN+SOC single point with density of states (18 atoms, 48 k-points, 384-point k-mesh for the density of states): 13 min on 16 vCPUs (AMD EPYC).", "The learned potential PET-MAD, first guess at the structure, which DFT may not use (9 atoms): 13 s on 4 vCPUs (AMD EPYC).", "r²SCAN single point, 15 runs (9 atoms): from 8 s (160 k-points, light settings) to 55 s (480 k-points) on 4 vCPUs (AMD EPYC), summing to 4.2 min.", "r²SCAN single point, 12 runs: from 8 s (9 atoms, 648 k-points) to 6.6 min (54 atoms, 80 k-points, spin-polarised) on 16 vCPUs (AMD EPYC), summing to 11 min.", "r²SCAN relaxation, 3 runs: from 8 s (9 atoms, 180 k-points, 3 steps) to 8.2 min (54 atoms, 36 k-points, spin-polarised, 5 steps) on 16 vCPUs (AMD EPYC), summing to 8.5 min.", "r²SCAN relaxation (9 atoms, 81 k-points, 8 steps): 15 s on 4 vCPUs (AMD EPYC).", "r²SCAN single point with band energies (9 atoms, 192 k-points, bands at 166 k-points): 11 s on 16 vCPUs (AMD EPYC).", "The learned potential PET-OMat, relaxations of the shaken end members, with the choice of their supercell (54 atoms): 32 s on 4 vCPUs (AMD EPYC).", "icet and the learned potential PET-OMat, search for a special quasirandom structure, and its relaxation to start DFT from (54 atoms): 42 s on 4 vCPUs (AMD EPYC).", "r²SCAN relaxation, unconverged (54 atoms, 36 k-points, spin-polarised, 6 steps): 11 min on 16 vCPUs (AMD EPYC).", "Together these used 15 vCPU-hours.", "Of these, the runs added for a random alloy's supercell (methods run: r²SCAN, a learned potential) used 11 vCPU-hours.", "A calculation may also rest on runs that weren't added for it.", "Its runs, timed or not, include those on its pure end members."]}}